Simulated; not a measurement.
{"formula": "CaPt2Ge2", "space_group": "P4/nmm", "property": "surface energy and work function", "of": {"face": "(1 0 1)", "termination": "half a plane of Ca, with PtGe at 0.98 Å beneath it as cut"}, "method": {"name": "r²SCAN on a slab", "program": "dft", "known_error": "In our r²SCAN tests, work functions were 0.2 eV too low on average and up to 0.7 (37 faces of 16 crystals), and five elements' mean surface energies within 21% of measurement; compounds' are untested."}, "notes": ["The surface stress is rough: in our test on one face of a metal, it went from 0.8 to 1.9 N/m with the mesh and the thickness.", "The cut leaves half of one plane on each side, and a face that ends in a whole plane can have very different values.", "The cut breaks 21.1 Ca–Pt (3.28 to 3.34 Å), 12.7 Ca–Ge (3.28 to 3.31 Å), 8.4 Pt–Ge (2.51 to 2.52 Å) and 4.2 Pt–Pt (3.04 Å) bonds per nm², for the two new faces together.", "The slab is bare and stoichiometric. A learned potential (PET-OMat) chose its cut and starting positions, from which r²SCAN relaxed it. A reconstruction may have been missed, and no other thickness was tried.", "The values leave out spin–orbit coupling."], "values": {"surface_energy_J_per_m2": 0.94, "work_function_eV": 3.29, "tensile_surface_stress_averaged_over_directions_N_per_m": 1.1, "outer_atoms_move_out_from_slab_middle_A": {"Ca": -0.32}}, "structure": {"origin_choice": 2, "cell": {"a": 4.302, "c": 10.151}, "sites": [["Ca", "2c", 0.25, 0.25, 0.2521], ["Pt", "2a", 0.75, 0.25, 0], ["Pt", "2c", 0.25, 0.25, 0.6274], ["Ge", "2b", 0.75, 0.25, 0.5], ["Ge", "2c", 0.25, 0.25, 0.8699]], "relaxed_in": "r²SCAN", "starting_structure": "a calculated one from the Materials Project", "slab": {"atoms": 30, "thickness_A": 11.9, "surface_cell": {"a": 4.3, "b": 11.02, "gamma": 90.0}}}, "ground_state": {"method": "r²SCAN", "program": "dft", "energy_above_hull_meV_per_atom": 15, "magnetic_order": "none"}, "notes_on_the_results": {"notes": ["Another cut of this face gives 0.98 J/m², as the mean of its two sides.", "The remaining notes are on the crystal's structure and ground state.", "The crystal's relaxation began in space group P2_1 with 10 atoms in the primitive cell, and ended within 0.03 Å of the higher symmetry of space group P4/nmm.", "The crystal lies 15 meV per atom above another structure of this formula, one from OQMD in space group P2_1/c."]}, "run_times": {"this_property": ["The learned potential PET-OMat, first guess at the structure, which DFT may not use (10 atoms): 12 s on 4 vCPUs (AMD EPYC).", "The learned potential PET-OMat, screening and relaxations of candidate slabs, 3 runs (at most 112 atoms): from 37 s (1 face) to 4.8 min (13 faces) on 16 vCPUs (AMD EPYC), summing to 7.5 min.", "r²SCAN relaxation in a fixed cell, 4 runs (cell with vacuum): from 25 s (20 atoms, 81 k-points, 4 steps) to 72 s (30 atoms, 36 k-points, 6 steps) on 16 vCPUs (AMD EPYC), summing to 3.5 min.", "r²SCAN single point, 7 runs: from 15 s (10 atoms, 1,183 k-points) to 74 s (30 atoms, 65 k-points, cell with vacuum) on 16 vCPUs (AMD EPYC), summing to 4.7 min.", "Together these used 4.2 vCPU-hours.", "These runs were for 4 cuts of its faces together."]}}